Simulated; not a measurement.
{"formula": "CaV4O8", "space_group": "C2/m", "property": "magnetic ground state among collinear orders", "method": {"name": "r²SCAN+U (U = 1 eV on V)", "program": "dft", "known_error": "On oxides and halides with a U in our tests, it told rightly whether a magnet has a net moment or is an antiferromagnet in 158 of 184, missed measured ordered moments by 0.3 μB on average, and gave an order to 10 of 11 that really have none. Its competing phases and elements may have used one too. Put on one zero, their energies agreed within 0.13 meV per atom in nine of ten, but about one magnetic run in fifty ended in another state."}, "notes": ["The moments are spins alone, and a site's is that within a sphere whose radius is about 0.4 of its atom's shortest bond.", "A label such as V1 counts that element's sites, in the structure's order.", "In our tests on oxides, the gap in r²SCAN with a U missed measured ones by 0.5 eV on average, and was about as often too wide as too narrow."], "caution": "Some of these results are doubtful; see the notes after them.", "values": {"magnetic_order": "ferromagnetic", "kind_of_order_is_decided_in_this_method": false, "net_moment_μB_per_formula_unit": 6.0, "magnetisation_T": 0.42, "site_moments_μB": {"V1": 1.43, "V2": 0.86, "O2": -0.04}, "list_of_orders": [{"order": "parallel spins", "energy_meV_per_magnetic_atom": 0}, {"order": "spins opposed in none of the V1–V1 pairs at 2.86 Å, none of the V1–V2 pairs at 2.87 Å, none at 2.98 Å and all of the V2–V2 pairs at 5.06 Å", "energy_meV_per_magnetic_atom": 0.0}, {"order": "spins opposed in all of the V1–V1 pairs at 2.86 Å, none of the V1–V2 pairs at 2.87 Å, half at 2.98 Å and none of the V2–V2 pairs at 5.06 Å", "energy_meV_per_magnetic_atom": 6.1}]}, "structure": {"cell": {"a": 10.045, "b": 5.923, "c": 7.488, "beta": 132.26}, "sites": [["Ca", "2a", 0, 0, 0], ["V", "4h", 0, 0.2411, 0.5], ["V", "4i", 0.2814, 0, 0.5439], ["O", "4i", 0.0074, 0, 0.326], ["O", "4i", 0.512, 0, 0.6908], ["O", "8j", 0.2341, 0.2408, 0.313]], "relaxed_in": "r²SCAN+U (U = 1 eV on V)", "starting_structure": "a calculated one from the Alexandria database"}, "ground_state": {"method": "r²SCAN+U", "program": "dft", "energy_above_hull_meV_per_atom": 90}, "notes_on_the_results": {"notes": ["By their coarse meshes of k-points, the list's energies can be several meV off.", "The magnetic order is undecided, since the lowest states are too close to rank with confidence. One of them has opposed spins and no net moment, and the values are for another.", "This is the lowest state found from 23 collinear starts. The list's distances and energies, per V, are from rougher runs with fewer k-points, on the structure relaxed from parallel spins. With the full k-points, and relaxed only where that promised a gain, the best other state lies within 0.1 meV per V of it. The list leaves out further states, from +6.2 up.", "The electrons with a U may settle in several states, and this is the lowest that a search found in this cell."]}}